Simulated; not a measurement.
{"material": "amorphous SiO₂/largely crystalline HfO₂ with an oxide layer of 75% Tl and 25% Lu", "family": "dipole layers between amorphous silica and largely crystalline hafnia", "design": {"dopant": "Tl", "codopant": "Lu", "share": 25}, "added_cations_1e14_per_cm2": {"Lu": 1.81, "Tl": 5.44}, "method": "Learned potentials made this structure. NEP89 quenched the two films, and PET-MAD relaxed them, and then, with every mass set to 25 u, melted the middle of the stack at 5000 K, held it at 3200 K for 4.5 ps, cooled it to 1400 K in 9 ps and then to 100 K, and relaxed it. r²SCAN at 500 eV (PAW, Γ point, dipole correction) then relaxed it for up to 12 steps, towards 0.12 eV/Å. Atoms tagged 0 stayed where the potentials put them, and those tagged 2 moved as one body. The undoped stacks' and crystalline oxides' values were calculated beforehand in the DFT code, with the same PAW files. A threshold shift is the vacuum step of a blank, which is the same stack with a layer of HfO₂, less this stack's.", "check_against_measurements": "This method missed its check: for six elements, differences between mean shifts were 0.32 V off, where 0.25 was allowed and predicting no change gives 0.44. That supports a large change's direction, and not its size. The other quantities are unchecked. No measured shift was compared for Lu. No measured shift was compared for Tl.", "limits": "There is no silicon channel, gate metal or fixed charge, and the layer was put at the interface by hand. The potentials have no explicit long-range electrostatics. PET-MAD's energies favour large dipoles more than r²SCAN's do, so it probably exaggerates differences between layers. The slab's free faces can set its gap. The melt's height is fixed by an assumed volume for each oxide, which the added thickness mostly repeats.", "note": "This is one small glass. Its step scatters from glass to glass by 0.6 to 1.2 V, depending on the layer, so only the mean of many is a prediction. A state's shares are as the DFT code divides it among the atoms, and another division would give other shares.", "zero_of_the_shifts": "The blank only adds HfO₂ to HfO₂, which should shift nothing, yet its vacuum step lies 0.26 ± 0.05 V from that of the stack with no layer, for an unknown cause. So the zero of these shifts is unsure by about that much, and those from the blank were mostly more negative than the measured ones.", "threshold_shift_of_all_cells_V": {"mean": -0.872, "standard_error": 0.071, "cells": 125, "mean_from_the_stack_with_no_layer": -0.607}, "r2SCAN": {"vacuum_step_hafnia_less_silica_eV": -0.765, "slab_gap_eV": 3.812, "highest_filled_state_shares": {"O": 0.71, "Si": 0.04, "Hf": 0.0, "Tl": 0.25, "Lu": 0.0}, "lowest_empty_state_shares": {"O": 0.41, "Si": 0.01, "Hf": 0.33, "Tl": 0.24, "Lu": 0.02}, "threshold_shift_V": -0.755, "largest_force_left_eV_per_angstrom": 0.104, "dopants": {"Lu": {"effective_coordination_number": 4.18, "oxygen_bond_angstrom": 2.114, "share_of_its_oxygens_on_Si": 0.33, "share_of_its_oxygens_on_Hf": 0.67}, "Tl": {"effective_coordination_number": 4.12, "oxygen_bond_angstrom": 2.674, "share_of_its_oxygens_on_Si": 0.41, "share_of_its_oxygens_on_Hf": 0.59}}, "Si_O_Si_bridges": 45, "oxygens_on_one_Si": 6, "O_O_bonds": 0}, "structure_from_the_learned_potentials": {"cell_angstrom": [10.5, 10.5, 29.0], "elements": "O Si O Si O O O Si O O Si Si O O Si Si O Si O Si O O O O O O Si O O Si Si O Si O O O O O O O O O Si O Si Si Si Si O O O O O O O O Si Si O O O O Si Si O O Si O O O O Si O O Hf O Hf O O O O O O O Hf Hf O Hf O O O O O O O O O O O Hf O Hf O O O Hf Hf O Hf O Hf O O O O Hf O O O O O Hf Hf Hf O Hf O Hf O O O O O Hf Hf O Hf Hf Hf O Hf O Hf O O Tl O Tl O Tl Lu Tl Tl O O Tl O Lu", "tags": "10011010111001110001011000111001110010000001100101111000100010110011111012112111111111122212211122222221211122212221212122211111222121122221112211111111111111", "positions_angstrom": [[5.654, 0.834, 12.214], [8.084, 5.656, 6.543], [2.458, 1.23, 7.74], [10.191, 10.116, 12.66], [4.175, 6.21, 9.898], [4.621, 7.228, 5.448], [2.35, 2.794, 9.822], [8.967, 0.831, 7.128], [2.431, 4.847, 11.478], [6.243, 8.225, 10.566], [2.555, 3.263, 11.342], [7.81, 8.662, 6.745], [7.625, 8.585, 8.378], [8.527, 7.096, 10.512], [3.159, 6.27, 11.169], [6.788, 9.343, 9.506], [8.011, 5.58, 8.172], [2.859, 3.557, 5.71], [8.404, 7.239, 6.216], [7.965, 4.19, 11.476], [5.014, 1.647, 7.186], [7.038, 7.524, 12.922], [9.943, 1.172, 13.132], [6.356, 9.006, 6.113], [0.539, 3.223, 7.908], [4.599, 8.04, 7.912], [5.541, 2.171, 11.313], [8.926, 4.552, 10.219], [3.916, 6.627, 12.534], [5.016, 5.669, 5.862], [3.93, 6.607, 8.338], [6.648, 9.825, 14.185], [1.227, 7.451, 9.145], [1.251, 2.707, 12.151], [9.648, 1.973, 6.179], [4.716, 5.544, 7.44], [10.349, 10.108, 11.032], [10.43, 6.488, 8.896], [6.643, 5.344, 5.778], [5.637, 10.237, 8.702], [2.336, 6.854, 8.096], [2.965, 3.714, 7.322], [6.07, 1.26, 8.333], [6.856, 3.037, 11.692], [7.141, 7.099, 11.379], [10.417, 3.417, 6.389], [4.815, 8.59, 6.382], [7.697, 8.642, 13.883], [9.85, 0.458, 8.422], [7.858, 10.414, 10.165], [5.172, 1.379, 14.869], [9.58, 1.953, 10.645], [1.892, 7.196, 10.694], [3.967, 4.629, 5.116], [7.546, 1.38, 7.686], [0.984, 8.976, 8.987], [5.354, 0.215, 13.712], [3.644, 0.997, 6.597], [3.87, 9.921, 6.167], [9.304, 4.615, 6.158], [4.073, 2.805, 11.722], [1.226, 3.705, 5.407], [8.998, 5.966, 9.404], [10.128, 2.432, 12.12], [8.76, 9.914, 6.34], [3.258, 1.998, 5.351], [9.41, 0.447, 9.995], [4.077, 9.774, 13.628], [5.703, 2.072, 9.696], [9.159, 3.7, 12.547], [8.859, 9.276, 12.959], [2.073, 2.758, 8.274], [1.423, 8.214, 20.294], [3.149, 9.271, 22.063], [6.611, 3.677, 19.632], [5.161, 8.079, 19.327], [1.397, 8.156, 22.348], [10.099, 6.64, 18.642], [2.562, 3.384, 17.726], [4.96, 6.932, 15.752], [6.946, 5.479, 11.609], [8.088, 5.251, 19.951], [4.024, 1.142, 17.949], [6.36, 2.946, 17.866], [5.947, 1.34, 16.718], [3.098, 2.363, 19.351], [9.857, 3.848, 18.372], [10.147, 0.244, 23.451], [8.396, 4.341, 23.877], [4.895, 4.34, 23.884], [8.346, 7.888, 15.138], [8.399, 1.535, 23.826], [1.399, 9.595, 23.875], [9.478, 10.486, 19.524], [3.29, 4.199, 14.881], [0.426, 3.361, 15.371], [10.146, 9.271, 22.062], [8.396, 9.593, 23.877], [4.896, 6.784, 23.827], [3.148, 5.491, 23.453], [10.144, 1.494, 21.866], [3.149, 0.24, 23.454], [1.394, 6.785, 23.82], [8.364, 8.108, 20.244], [1.393, 1.536, 23.824], [10.262, 1.789, 19.486], [10.016, 5.058, 19.87], [10.443, 1.572, 17.494], [6.647, 0.242, 23.453], [3.149, 4.021, 22.062], [8.395, 2.905, 22.351], [2.11, 0.78, 15.802], [6.643, 4.022, 22.064], [3.149, 1.494, 21.871], [4.897, 9.592, 23.88], [2.214, 2.869, 15.88], [6.642, 6.745, 21.871], [6.266, 9.922, 16.997], [6.644, 9.273, 22.061], [8.462, 2.709, 20.233], [10.146, 6.743, 21.867], [8.396, 8.156, 22.351], [6.645, 5.49, 23.455], [9.362, 3.087, 16.54], [5.558, 5.328, 19.477], [6.778, 6.885, 19.699], [1.759, 0.835, 19.376], [3.714, 6.099, 14.477], [1.4, 4.343, 23.877], [3.148, 6.744, 21.87], [4.9, 1.535, 23.829], [7.826, 1.89, 16.022], [8.398, 6.782, 23.821], [2.193, 10.415, 17.618], [5.285, 8.252, 17.266], [10.148, 4.019, 22.062], [4.897, 8.154, 22.352], [1.398, 2.905, 22.35], [10.148, 5.491, 23.45], [0.639, 9.138, 17.662], [10.272, 8.642, 19.435], [7.1, 7.206, 17.729], [4.896, 2.904, 22.354], [6.645, 1.496, 21.869], [2.14, 7.146, 14.761], [0.216, 6.703, 13.173], [1.23, 3.234, 20.215], [9.427, 10.339, 15.987], [3.419, 9.012, 16.892], [6.946, 0.125, 19.743], [8.851, 6.711, 16.782], [2.625, 10.08, 10.175], [6.58, 4.398, 14.753], [4.872, 2.808, 20.247], [0.921, 9.425, 13.373], [3.005, 6.246, 19.409], [8.506, 4.852, 16.057], [2.487, 9.277, 14.747]]}, "structure_after_r2SCAN": {"cell_angstrom": [10.5, 10.5, 29.0], "elements": "O Si O Si O O O Si O O Si Si O O Si Si O Si O Si O O O O O O Si O O Si Si O Si O O O O O O O O O Si O Si Si Si Si O O O O O O O O Si Si O O O O Si Si O O Si O O O O Si O O Hf O Hf O O O O O O O Hf Hf O Hf O O O O O O O O O O O Hf O Hf O O O Hf Hf O Hf O Hf O O O O Hf O O O O O Hf Hf Hf O Hf O Hf O O O O O Hf Hf O Hf Hf Hf O Hf O Hf O O Tl O Tl O Tl Lu Tl Tl O O Tl O Lu", "tags": "10011010111001110001011000111001110010000001100101111000100010110011111012112111111111122212211122222221211122212221212122211111222121122221112211111111111111", "positions_angstrom": [[5.685, 0.854, 12.137], [8.084, 5.656, 6.543], [2.458, 1.23, 7.74], [10.206, 10.242, 12.615], [4.186, 6.248, 9.906], [4.621, 7.228, 5.448], [2.358, 2.845, 9.813], [8.967, 0.831, 7.128], [2.515, 4.891, 11.506], [6.268, 8.281, 10.6], [2.566, 3.313, 11.335], [7.81, 8.662, 6.745], [7.625, 8.585, 8.378], [8.537, 7.14, 10.513], [3.168, 6.337, 11.18], [6.809, 9.37, 9.51], [8.011, 5.58, 8.172], [2.859, 3.557, 5.71], [8.404, 7.239, 6.216], [7.934, 4.263, 11.504], [5.014, 1.647, 7.186], [7.11, 7.63, 12.969], [9.93, 1.284, 13.114], [6.356, 9.006, 6.113], [0.539, 3.223, 7.908], [4.599, 8.04, 7.912], [5.54, 2.215, 11.285], [8.881, 4.599, 10.234], [3.876, 6.813, 12.535], [5.016, 5.669, 5.862], [3.93, 6.607, 8.338], [6.693, 9.987, 14.172], [1.226, 7.452, 9.144], [1.23, 2.789, 12.106], [9.648, 1.973, 6.179], [4.716, 5.544, 7.44], [10.444, 10.255, 10.999], [10.43, 6.488, 8.896], [6.643, 5.344, 5.778], [5.637, 10.237, 8.702], [2.336, 6.854, 8.096], [2.965, 3.714, 7.322], [6.07, 1.26, 8.333], [6.815, 3.124, 11.671], [7.179, 7.177, 11.421], [10.417, 3.417, 6.389], [4.815, 8.59, 6.382], [7.77, 8.847, 13.812], [9.85, 0.458, 8.422], [7.882, 10.446, 10.148], [5.276, 1.669, 14.698], [9.533, 2.036, 10.622], [1.879, 7.208, 10.684], [3.967, 4.629, 5.116], [7.546, 1.38, 7.686], [0.984, 8.976, 8.987], [5.404, 0.385, 13.687], [3.644, 0.997, 6.597], [3.87, 9.921, 6.167], [9.304, 4.615, 6.158], [4.062, 2.799, 11.71], [1.226, 3.705, 5.407], [8.989, 5.998, 9.409], [10.108, 2.53, 12.088], [8.76, 9.914, 6.34], [3.258, 1.998, 5.351], [9.417, 0.519, 9.987], [4.112, 9.957, 13.732], [5.712, 2.102, 9.671], [9.136, 3.777, 12.554], [8.829, 9.44, 12.76], [2.073, 2.758, 8.274], [1.451, 8.954, 20.169], [3.149, 9.971, 21.945], [6.593, 4.309, 19.459], [5.18, 8.715, 19.222], [1.397, 8.857, 22.231], [10.184, 7.212, 18.628], [2.464, 4.073, 17.696], [4.979, 7.413, 15.746], [6.954, 5.571, 11.68], [8.086, 5.888, 19.761], [3.939, 1.859, 17.728], [6.297, 3.61, 17.687], [5.917, 1.935, 16.57], [3.084, 3.022, 19.247], [9.855, 4.426, 18.199], [10.148, 0.944, 23.334], [8.396, 5.041, 23.76], [4.895, 5.041, 23.767], [8.576, 8.254, 15.054], [8.399, 2.235, 23.709], [1.4, 10.295, 23.757], [9.478, 11.12, 19.357], [3.367, 4.583, 14.943], [0.491, 3.879, 15.203], [10.147, 9.971, 21.944], [8.396, 10.293, 23.76], [4.897, 7.484, 23.71], [3.149, 6.191, 23.336], [10.144, 2.194, 21.749], [3.149, 0.94, 23.336], [1.394, 7.485, 23.702], [8.35, 8.774, 20.131], [1.393, 2.237, 23.706], [10.281, 2.401, 19.363], [10.016, 5.569, 19.76], [10.589, 2.168, 17.354], [6.648, 0.942, 23.336], [3.15, 4.721, 21.945], [8.396, 3.606, 22.234], [2.095, 1.221, 15.719], [6.643, 4.722, 21.946], [3.149, 2.194, 21.754], [4.898, 10.292, 23.763], [2.205, 3.316, 15.914], [6.642, 7.445, 21.754], [6.235, 10.548, 16.947], [6.645, 9.973, 21.944], [8.508, 3.407, 20.104], [10.147, 7.443, 21.749], [8.396, 8.857, 22.233], [6.646, 6.19, 23.338], [9.428, 3.62, 16.379], [5.555, 5.964, 19.33], [6.784, 7.51, 19.605], [1.77, 1.475, 19.309], [3.738, 6.484, 14.527], [1.4, 5.043, 23.759], [3.149, 7.444, 21.752], [4.901, 2.235, 23.712], [7.833, 2.452, 15.953], [8.399, 7.482, 23.704], [2.147, 10.973, 17.582], [5.306, 8.829, 17.179], [10.148, 4.719, 21.944], [4.897, 8.854, 22.235], [1.399, 3.605, 22.232], [10.148, 6.191, 23.333], [0.603, 9.692, 17.549], [10.264, 9.237, 19.345], [7.147, 7.829, 17.626], [4.896, 3.604, 22.236], [6.646, 2.196, 21.752], [2.154, 7.481, 14.874], [0.243, 6.795, 13.338], [1.197, 3.905, 20.109], [9.275, 10.826, 15.976], [3.402, 9.543, 16.932], [6.95, 0.761, 19.622], [8.929, 7.185, 16.792], [2.609, 10.09, 10.195], [6.556, 4.936, 14.825], [4.868, 3.466, 20.12], [0.893, 9.559, 13.396], [2.993, 6.938, 19.274], [8.563, 5.377, 15.933], [2.441, 9.635, 14.818]]}, "run_times": ["melt and quench of 2 cells with the learned potential PET-MAD, 64 runs (158 atoms): 1,978 to 5,809 s each on 4 vCPUs (AMD EPYC, Intel Xeon).", "r²SCAN relaxation, 126 runs (158 atoms): 113 to 1,008 s each on 16 vCPUs (AMD EPYC, Intel Xeon).", "HSE06 single point, 3 runs (158 atoms): 393 to 486 s each on 16 vCPUs (AMD EPYC)."]}